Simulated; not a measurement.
{"formula": "BaCrS3", "space_group": "Pnma", "property": "Bader charges", "method": {"name": "r²SCAN, with Bader's analysis of the density", "program": "our DFT code", "known_error": "In our tests on over 100 crystals, our DFT code's and VASP's mean charges of an element differed by 0.01 e in the median, and by about 0.3 e at most, in perchlorates, where our DFT code's match a calculation with all the electrons."}, "notes": ["Sites are numbered by element in the order of the structure's list, and are given only where an element's atoms differ by 0.05 e or more.", "A Bader charge is not an oxidation state: in a salt it's usually smaller, and in an alloy it also counts how the atoms share the space.", "Our own script averages the atoms' charges, and gives any maximum of the density on a bond between two like atoms of a non-metal or metalloid to those atoms.", "Electrons between the atoms, as in an electride, count as an atom's unless the density has a maximum there.", "The remaining notes are on the crystal's structure and ground state.", "Without a U, r²SCAN can turn an insulating sulfide or selenide with moments into a metal, as r²SCAN did GaV₄S₈ in our tests, though most such metals had no gap in HSE06 either.", "r²SCAN can give a metal moments that are too large, or that the real one lacks, and can choose the wrong order."], "structure": {"cell": {"a": 5.743, "b": 6.818, "c": 11.295}, "sites": [["Ba", "4c", 0.2485, 0.25, 0.0865], ["Cr", "4c", 0.0466, 0.25, 0.7326], ["S", "4c", 0.2968, 0.25, 0.582], ["S", "8d", 0.2152, 0.5105, 0.3326]], "relaxed_in": "r²SCAN", "starting_structure": "a calculated one from the Open Quantum Materials Database"}, "values": {"mean_charges_e": {"Ba": 1.55, "Cr": 1.39, "S": -0.98}, "charges_of_unlike_sites_e": {"S1": -0.93, "S2": -1.0}, "mean_basin_volumes_Å3": {"Ba": 25.7, "Cr": 9.1, "S": 25.3}}, "ground_state": {"method": "r²SCAN", "program": "our DFT code", "energy_above_hull_meV_per_atom": 86, "magnetic_order": "antiferromagnetic"}, "run_times": {"this_property": ["Our DFT code, r²SCAN single point with Bader charges (20 atoms, 180 k-points, spin-polarised): 77 s on 16 vCPUs (AMD EPYC)."]}}